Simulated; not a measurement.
{"formula": "CaMoO4", "space_group": "I4_1/a", "property": "relaxed structure and ground state", "method": {"name": "PBEsol", "program": "dft", "in_general": "The crystal is relaxed with density functional theory in a plane-wave PAW code, using PBEsol, a GGA functional, with spin. DFT starts from a learned potential's guess (PET-MAD or PET-OMat) where that lies near the starting structure, and from the starting structure too where the guess goes far. A few collinear magnetic orders are tried wherever a moment survives, and the relaxation keeps the starting symmetry unless such an order lowers it. All this is at 0 K, for perfectly ordered crystals, without zero-point energy, spin–orbit coupling, a Hubbard U or long-range dispersion forces."}, "structure": {"origin_choice": 2, "cell": {"a": 5.205, "c": 11.307}, "sites": [["Ca", "4a", 0, 0.25, 0.125], ["Mo", "4b", 0, 0.25, 0.625], ["O", "16f", 0.1519, 0.0069, 0.7106]], "relaxed_in": "PBEsol", "starting_structure": "a measured one from the Crystallography Open Database", "before_relaxation": {"space_group": "I4_1/a", "origin_choice": 2, "cell": {"a": 5.224, "c": 11.428}, "sites": [["Ca", "4a", 0, 0.25, 0.125], ["Mo", "4b", 0, 0.25, 0.625], ["O", "16f", 0.1481, 0.0066, 0.7094]]}}, "values": {"volume_Å3_per_atom": 12.76, "density_g_per_cm3": 4.34, "formation_energy_eV_per_atom": -2.592, "band_gap_eV": 3.37, "least_direct_gap_eV": 3.37, "magnetic_order": "none"}, "measured": ["Measured at 298 K: a = 5.224 Å and c = 11.428 Å (Murai et al., Journal of Mineralogical and Petrological Sciences, 2023; COD 1570754). The relaxed volume is 1.8% smaller. In the measured cell, the relaxed fractional coordinates put every atom within 0.03 Å of its measured place."], "notes_on_the_results": {"notes": ["Relaxed CaMoO₄: space group I4_1/a, 12 atoms in the primitive cell, 12.76 Å³ per atom, 4.34 g/cm³", "Neighbours: Ca has 8 O (4 at 2.42 and 4 at 2.45 Å) [CaO₈ triangular dodecahedron]. Mo has 4 O at 1.78 Å [MoO₄ tetrahedron, angles 107 to 114°]. O has 1 Mo at 1.78 Å and 2 Ca at 2.42 and 2.45 Å. The shortest Ca–Mo distance is 3.68 Å, Ca–Ca 3.84 Å and Mo–Mo 3.84 Å.", "Formation energy: −2.592 eV per atom, from fcc Ca (space group Fm-3m), bcc Mo (space group Im-3m) and O₂ molecules.", "Magnetism: no moments survive from a start with parallel spins.", "Band gap (PBEsol): 3.37 eV, direct, at Γ."]}, "run_times": {"this_calculation": ["PBEsol single point, 2 runs (12 atoms): 5 s (245 k-points) and 9 s (75 k-points, spin-polarised) on 4 vCPUs (Intel Xeon).", "PBEsol relaxation (12 atoms, 75 k-points, 6 steps): 11 s on 4 vCPUs (Intel Xeon).", "PBEsol single point with band energies, 2 runs (12 atoms, 75 k-points): 3 s (bands at 3 k-points) and 9 s (bands at 80 k-points) on 4 vCPUs (Intel Xeon).", "Together these used 2.5 vCPU-minutes."]}}